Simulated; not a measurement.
{"formula": "BaY2F8", "space_group": "C2/m", "property": "infrared spectrum", "method": {"name": "r²SCAN, from the harmonic vibrations at Γ and the Born charges", "program": "dft", "known_error": "In our tests of r²SCAN on 200 measured infrared and Raman lines of 41 crystals, half of the frequencies were within 1.6% and nine in ten within 7%, soft ones worst, but no intensity was compared with a measurement."}, "notes": ["By symmetry, the optical modes are 7Ag + 8Bg, seen in Raman spectra alone; and 6Au + 9Bu, seen in infrared spectra alone.", "Only a few kinds of bond are examined in naming a mode's motion, so it may also stretch others.", "The lines are at their harmonic, transverse frequencies. Stability away from Γ wasn't calculated. Intensities are areas, averaged over directions and for a mole of the formula as it's written. A relative one has the largest as 100, and is null where symmetry forbids the line. Brackets give the direction of the field that is absorbed. Only the main shares of the kinetic energy are given.", "The remaining notes are on the crystal's structure and ground state.", "The gap of a halide in r²SCAN is typically 25 to 35% too narrow, by our tests."], "structure": {"cell": {"a": 6.979, "b": 10.497, "c": 4.267, "beta": 99.88}, "sites": [["Ba", "2a", 0, 0, 0], ["Y", "4h", 0, 0.3239, 0.5], ["F", "4g", 0, 0.2587, 0], ["F", "4i", 0.3913, 0, 0.2216], ["F", "8j", 0.1873, 0.1398, 0.5629]], "relaxed_in": "r²SCAN", "starting_structure": "a calculated one from the Materials Project"}, "values": {"infrared_active_lines": 15, "strongest_line_cm-1": 274, "its_intensity_km_per_mol": 789, "total_intensity_km_per_mol": 3166, "highest_polar_longitudinal_frequency_cm-1": 504, "lines": [{"frequency_cm-1": 76, "symmetry": "Bu (⊥ b)", "relative_intensity": 9, "raman_active": false, "kinetic_energy": "Ba 71%, Y 16%"}, {"frequency_cm-1": 106, "symmetry": "Bg", "relative_intensity": null, "raman_active": true, "kinetic_energy": "F 66%, Y 34%"}, {"frequency_cm-1": 111, "symmetry": "Bg", "relative_intensity": null, "raman_active": true, "kinetic_energy": "Y 58%, F 42%"}, {"frequency_cm-1": 114, "symmetry": "Bu (⊥ b)", "relative_intensity": 18, "raman_active": false, "kinetic_energy": "Ba 60%, F 33%"}, {"frequency_cm-1": 136, "symmetry": "Au (∥ b)", "relative_intensity": 16, "raman_active": false, "kinetic_energy": "Ba 69%, F 20%"}, {"frequency_cm-1": 146, "symmetry": "Bu (⊥ b)", "relative_intensity": 8, "raman_active": false, "kinetic_energy": "F 70%, Y 22%"}, {"frequency_cm-1": 172, "symmetry": "Ag", "relative_intensity": null, "raman_active": true, "kinetic_energy": "F 96%"}, {"frequency_cm-1": 187, "symmetry": "Bu (⊥ b)", "relative_intensity": 18, "raman_active": false, "kinetic_energy": "F 88%"}, {"frequency_cm-1": 194, "symmetry": "Au (∥ b)", "relative_intensity": 1, "raman_active": false, "kinetic_energy": "F 99%"}, {"frequency_cm-1": 197, "symmetry": "Bg", "relative_intensity": null, "raman_active": true, "kinetic_energy": "F 66%, Y 34%"}, {"frequency_cm-1": 211, "symmetry": "Ag", "relative_intensity": null, "raman_active": true, "kinetic_energy": "Y 51%, F 49%"}, {"frequency_cm-1": 230, "symmetry": "Bu (⊥ b)", "relative_intensity": 24, "raman_active": false, "kinetic_energy": "F 91%"}, {"frequency_cm-1": 240, "symmetry": "Bg", "relative_intensity": null, "raman_active": true, "kinetic_energy": "F 81%, Y 19%", "motion": "stretches Y–F"}, {"frequency_cm-1": 252, "symmetry": "Au (∥ b)", "relative_intensity": 9, "raman_active": false, "kinetic_energy": "F 90%"}, {"frequency_cm-1": 253, "symmetry": "Bu (⊥ b)", "relative_intensity": 40, "raman_active": false, "kinetic_energy": "F 80%, Y 20%"}, {"frequency_cm-1": 257, "symmetry": "Ag", "relative_intensity": null, "raman_active": true, "kinetic_energy": "F 69%, Y 31%"}, {"frequency_cm-1": 273, "symmetry": "Bg", "relative_intensity": null, "raman_active": true, "kinetic_energy": "F 60%, Y 40%"}, {"frequency_cm-1": 274, "symmetry": "Au (∥ b)", "relative_intensity": 100, "raman_active": false, "kinetic_energy": "F 59%, Y 40%", "motion": "stretches Y–F"}, {"frequency_cm-1": 276, "symmetry": "Bu (⊥ b)", "relative_intensity": 65, "raman_active": false, "kinetic_energy": "F 72%, Y 28%", "motion": "stretches Y–F"}, {"frequency_cm-1": 305, "symmetry": "Ag", "relative_intensity": null, "raman_active": true, "kinetic_energy": "F 95%"}, {"frequency_cm-1": 322, "symmetry": "Bg", "relative_intensity": null, "raman_active": true, "kinetic_energy": "F 95%", "motion": "stretches Y–F"}, {"frequency_cm-1": 327, "symmetry": "Bu (⊥ b)", "relative_intensity": 34, "raman_active": false, "kinetic_energy": "F 95%", "motion": "stretches Y–F"}, {"frequency_cm-1": 334, "symmetry": "Au (∥ b)", "relative_intensity": 7, "raman_active": false, "kinetic_energy": "F 99%", "motion": "stretches Y–F"}, {"frequency_cm-1": 335, "symmetry": "Bg", "relative_intensity": null, "raman_active": true, "kinetic_energy": "F 98%", "motion": "stretches Y–F"}, {"frequency_cm-1": 356, "symmetry": "Ag", "relative_intensity": null, "raman_active": true, "kinetic_energy": "F 100%", "motion": "stretches Y–F"}, {"frequency_cm-1": 372, "symmetry": "Ag", "relative_intensity": null, "raman_active": true, "kinetic_energy": "F 91%", "motion": "stretches Y–F"}, {"frequency_cm-1": 397, "symmetry": "Bg", "relative_intensity": null, "raman_active": true, "kinetic_energy": "F 90%", "motion": "stretches Y–F"}, {"frequency_cm-1": 398, "symmetry": "Bu (⊥ b)", "relative_intensity": 49, "raman_active": false, "kinetic_energy": "F 92%", "motion": "stretches Y–F"}, {"frequency_cm-1": 419, "symmetry": "Ag", "relative_intensity": null, "raman_active": true, "kinetic_energy": "F 100%", "motion": "stretches Y–F"}, {"frequency_cm-1": 451, "symmetry": "Au (∥ b)", "relative_intensity": 3, "raman_active": false, "kinetic_energy": "F 99%", "motion": "stretches Y–F"}]}, "ground_state": {"method": "r²SCAN", "program": "dft", "energy_above_hull_meV_per_atom": 0, "magnetic_order": "none"}, "notes_on_the_results": {"notes": ["The Born charges, as means over directions and each element's atoms, are 2.69 for Ba, 3.70 for Y and −1.26 for F. A line's dipole needn't follow from the mean Born charges, since their principal values run from −1.92 to −0.75 for F."]}, "run_times": {"this_property": ["r²SCAN DFPT Γ-point phonons, permittivity and Born charges with their ground state (11 atoms, 72 k-points, further k-points of its own for the field's response): 19 s on 16 vCPUs (AMD EPYC)."]}}